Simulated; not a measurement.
{"layers_of": "CHC", "formula": "C2H", "series": "Only the coverage changes.", "face": "Co(0001)", "about": "Part of a network of reactions for the thermal atomic layer deposition of Co on itself. The slab was cut from the crystal at rev-vdW-DF2's lattice (a = 2.478, c = 4.003 Å), and is 6.0 Å thick, with its lowest 50% of atoms held. It's a magnet in rev-vdW-DF2, with up to 1.7 μB on an atom, and the learned potentials that proposed its structures take no spin. In rev-vdW-DF2's tests of this slab with Cl, CO and an adatom, a finer k-mesh than the energies' moved an energy of adsorption by up to 0.02 eV (1.2%), a wider cell (where the site was the same) by 0.01 eV (0.7%), and more held layers by 0.02 eV (0.9%), where the percentages are of those energies' mean size. r²SCAN+rVV10 makes the clean slab a stronger magnet than rev-vdW-DF2 does (1.80 μB an atom against 1.67), and can stand apart on it: counted from CH₄ and H₂, it puts a C atom 0.67 eV higher, against at most 0.13 on the pure metals without spin.", "method": "Plane-wave PAW DFT in our DFT code. rev-vdW-DF2 made the structures and vibrations, from starts that learned potentials proposed, and r²SCAN+rVV10, optB88-vdW and RPBE are single points on those structures. optB88-vdW is close kin to rev-vdW-DF2, so their agreement shows little. RPBE has no dispersion, so it binds large fragments too weakly, to the slab and to each other. A star marks what is adsorbed. Energies are electronic, with no zero-point energy unless they say so. PET-MAD ran with D3 dispersion. The slab is Co64, with its lowest 32 atoms held, in a cell of 0.85 nm² by 22.5 Å, with a dipole correction. Its k-mesh is 2×2 shifted for structures and 3×3 shifted for energies, which are extrapolated from a Gaussian smearing of 0.2 eV. Each energy had a search for lower electronic states. rev-vdW-DF2's also tested for a magnet, and the other methods have spin only where it found one. Each layer is the lowest that was found with every copy whole and touching the slab, and with no atom of the slab over about 1.8 Å from its site. It has to repeat with the cell, so an order that doesn't fit is missed. Copies may not come within bonding distance, of about 1.25 single bonds, except by metal, Si or B atoms, or as bare P. Nothing here tests a layer against breaking up, or against a compound of the film.", "known_errors": ["Against 9 binding energies of H, O and small molecules on Ru, Rh and Ir, derived from measurements, the mean absolute error was 0.33 eV (29% of the mean size) in rev-vdW-DF2, 0.49 (43%) in r²SCAN+rVV10, 0.33 (29%) in optB88-vdW and 0.29 (25%) in RPBE. In rev-vdW-DF2, all of them were too strong. RPBE's error is mostly that of NH₃ and two alkanes, which it binds too weakly or not at all. In rev-vdW-DF2, 7 differences between them of over 0.2 eV (0.61 on average) were 25% off, and 100% had the right sign. So rev-vdW-DF2 missed our pass mark (0.2 eV and 25%, with differences under 50% off and 85% right in sign). Trends between faces are barely tested. No measured case had a halogen, a precursor or a large ligand, or was on Mo or a compound.", "Against the 7 densest layers seen in vacuum on Ru and Rh, the mean absolute error was 0.10 of a layer (17% of the mean size) in rev-vdW-DF2, 0.14 (23%) in r²SCAN+rVV10, 0.10 (17%) in optB88-vdW and 0.08 (14%) in RPBE. Ours end where one more molecule binds by under 30 kT, partly at assumed temperatures, and Cl's and Br's were 56% and 31% too dense in rev-vdW-DF2, though slow sticking may limit the measured ones. Against 2 measured falls of binding with coverage on Ru, the mean absolute error was 0.18 eV (41% of the mean size) in rev-vdW-DF2, 0.15 (34%) in r²SCAN+rVV10, 0.18 (40%) in optB88-vdW and 0.07 (16%) in RPBE. So rev-vdW-DF2 met our pass mark (20% in the layers, and 0.2 eV and 50% in the falls). No measured case was of a large ligand, or on Mo or a compound.", "For 42 random fragments and faces, a search twice as long from another seed differed by 0.010 eV a copy on average over 216 counts (4% of their mean change with coverage), and 0.24 at worst, where no atom of the slab had moved by over 0.8 Å. Where one had, it was 0.037 eV a copy on average over 69 counts (11% of their mean change with coverage), and 0.23 at worst.", "In 54 random cases with no spin in the narrower cells, VASP's r²SCAN+rVV10 gave the changes in a copy's mean energy with coverage within 0.011 eV of this program's on average (2.4% of their mean size), and 0.05 eV at worst."], "search": "At each count the learned potential PET-MAD began 64 to 112 relaxations, of ordered and random arrangements and of changes to the lowest. Another learned potential also ranked the lowest, with short anneals. DFT relaxed up to 4 of each count, and a lower one may exist.", "reaction": "2 CH4(g) → CHC* + 3.5 H2(g)", "how_to_read": "A further copy's energy is the mean for those added since the row before. Structures have z from the clean slab's highest atom. Distances between copies leave out H. Only the last listed copy vibrates, with everything else still, and it needn't be a typical one.", "clean_face_in_rev-vdW-DF2": {"sides_Å": [[9.91, 0.0], [-4.96, 8.58]], "repeats_of_its_smallest_cell": 16, "work_function_eV": 5.21, "highest_atoms_Å": "Co 0.00 1.43 -1.94; Co -1.24 3.57 -1.94; Co -2.48 5.72 -1.94; Co -3.72 7.87 -1.94; Co 2.48 1.43 -1.94; Co 1.24 3.57 -1.94; Co 0.00 5.72 -1.94; Co -1.24 7.87 -1.94; Co 4.96 1.43 -1.94; Co 3.72 3.57 -1.94; Co 2.48 5.72 -1.94; Co 1.24 7.87 -1.94; Co 7.44 1.43 -1.94; Co 6.20 3.58 -1.94; Co 4.96 5.72 -1.94; Co 3.72 7.87 -1.94; Co 1.24 0.71 0.00; Co 0.00 2.86 0.00; Co -1.24 5.01 0.00; Co -2.48 7.15 0.00; Co 3.72 0.72 0.00; Co 2.47 2.86 0.00; Co 1.24 5.01 0.00; Co 0.00 7.15 0.00; Co 6.19 0.71 0.00; Co 4.95 2.86 0.00; Co 3.72 5.01 0.00; Co 2.48 7.15 0.00; Co 8.67 0.71 0.00; Co 7.43 2.86 0.00; Co 6.19 5.01 0.00; Co 4.95 7.15 0.00"}, "layers": [{"copies": 1, "per_nm²": 1.2, "each_further_copy_eV": {"rev-vdW-DF2": 2.36, "r²SCAN+rVV10": 2.75, "optB88-vdW": 2.45, "RPBE": 3.2, "range": "0.84 eV, 31% of their mean size (0.39 eV without RPBE)", "signs": "agree"}, "in_rev-vdW-DF2": {"copies_by_their_bonds": {"C to 3 Co (×2)": 1}, "bonds_to_the_slab_Å": {"C–Co": "1.83 to 2.08"}, "mean_bader_charge_e": -0.83, "work_function_eV": 4.99, "moment_of_the_cell_μB": {"clean": 106.89, "with_it": 105.11}, "largest_move_of_a_slab_atom_Å": 0.11, "the_last_copy's_wavenumbers_cm-1": "260 296 382 424 476 708 874 1310 3033", "structure_Å": "C 4.97 1.42 1.20; C 3.81 2.09 1.50; H 3.40 2.33 2.49"}}, {"copies": 2, "per_nm²": 2.4, "each_further_copy_eV": {"rev-vdW-DF2": 2.39, "r²SCAN+rVV10": 2.82, "optB88-vdW": 2.48, "RPBE": 3.26, "range": "0.87 eV, 32% of their mean size (0.43 eV without RPBE)", "signs": "agree"}, "mean_of_all_copies_eV": {"rev-vdW-DF2": 2.38, "r²SCAN+rVV10": 2.78, "optB88-vdW": 2.47, "RPBE": 3.23}, "in_rev-vdW-DF2": {"copies_by_their_bonds": {"C to 3 Co (×2)": 2}, "bonds_to_the_slab_Å": {"C–Co": "1.81 to 2.10"}, "to_the_nearest_other_copy_Å": "3.11", "mean_bader_charge_e": -0.82, "work_function_eV": 4.76, "moment_of_the_cell_μB": {"clean": 106.89, "with_it": 103.37}, "largest_move_of_a_slab_atom_Å": 0.26, "the_last_copy's_wavenumbers_cm-1": "222 320 373 427 505 726 917 1305 3048", "structure_Å": "C -1.29 7.90 1.21; C -2.45 8.57 1.50; H -2.87 8.81 2.49; C 2.53 5.69 1.18; C 1.39 6.35 1.56; H 1.05 6.55 2.59"}}, {"copies": 3, "per_nm²": 3.5, "each_further_copy_eV": {"rev-vdW-DF2": 2.48, "r²SCAN+rVV10": 2.84, "optB88-vdW": 2.56, "RPBE": 3.33, "range": "0.85 eV, 30% of their mean size (0.36 eV without RPBE)", "signs": "agree"}, "mean_of_all_copies_eV": {"rev-vdW-DF2": 2.41, "r²SCAN+rVV10": 2.8, "optB88-vdW": 2.5, "RPBE": 3.27}, "in_rev-vdW-DF2": {"copies_by_their_bonds": {"C to 3 Co (×2)": 3}, "bonds_to_the_slab_Å": {"C–Co": "1.81 to 2.12"}, "to_the_nearest_other_copy_Å": "3.08 to 3.94", "mean_bader_charge_e": -0.83, "work_function_eV": 4.61, "moment_of_the_cell_μB": {"clean": 106.89, "with_it": 102.17}, "largest_move_of_a_slab_atom_Å": 0.25, "the_last_copy's_wavenumbers_cm-1": "248 342 407 420 488 691 876 1328 3024", "structure_Å": "C -1.24 7.90 1.19; C -1.25 6.58 1.56; H -1.25 6.19 2.58; C 3.68 3.57 1.20; C 4.84 4.22 1.50; H 5.28 4.46 2.47; C 8.70 3.52 1.22; C 8.71 2.19 1.50; H 8.71 1.68 2.48"}}, {"copies": 4, "per_nm²": 4.7, "each_further_copy_eV": {"rev-vdW-DF2": 2.64, "r²SCAN+rVV10": 3.1, "optB88-vdW": 2.73, "RPBE": 3.53, "range": "0.89 eV, 30% of their mean size (0.46 eV without RPBE)", "signs": "agree"}, "mean_of_all_copies_eV": {"rev-vdW-DF2": 2.47, "r²SCAN+rVV10": 2.88, "optB88-vdW": 2.56, "RPBE": 3.33}, "in_rev-vdW-DF2": {"copies_by_their_bonds": {"C to 3 Co (×2)": 4}, "bonds_to_the_slab_Å": {"C–Co": "1.83 to 2.09"}, "to_the_nearest_other_copy_Å": "3.86", "mean_bader_charge_e": -0.83, "work_function_eV": 4.55, "moment_of_the_cell_μB": {"clean": 106.89, "with_it": 101.39}, "largest_move_of_a_slab_atom_Å": 0.09, "the_last_copy's_wavenumbers_cm-1": "254 292 366 426 468 685 867 1339 3033", "structure_Å": "C 2.50 5.72 1.22; C 1.36 6.42 1.49; H 0.90 6.71 2.45; C -2.46 5.72 1.22; C -3.59 6.42 1.49; H -4.05 6.71 2.45; C -0.02 1.42 1.22; C 1.12 2.12 1.49; H 1.58 2.41 2.44; C 4.94 1.42 1.22; C 6.07 2.12 1.49; H 6.54 2.41 2.44"}}, {"copies": 5, "per_nm²": 5.9, "each_further_copy_eV": {"rev-vdW-DF2": 3.73, "r²SCAN+rVV10": 4.51, "optB88-vdW": 3.8, "RPBE": 4.77, "range": "1.04 eV, 25% of their mean size (0.78 eV without RPBE)", "signs": "agree"}, "mean_of_all_copies_eV": {"rev-vdW-DF2": 2.72, "r²SCAN+rVV10": 3.2, "optB88-vdW": 2.8, "RPBE": 3.62}, "in_rev-vdW-DF2": {"copies_by_their_bonds": {"C to 3 Co (×2)": 4, "C to 2 Co; C to 3 Co": 1}, "bonds_to_the_slab_Å": {"C–Co": "1.78 to 2.25"}, "to_the_nearest_other_copy_Å": "2.66 to 2.85", "mean_bader_charge_e": -0.75, "work_function_eV": 4.28, "moment_of_the_cell_μB": {"clean": 106.89, "with_it": 97.82}, "largest_move_of_a_slab_atom_Å": 0.29, "the_last_copy_is_bonded": "C to 3 Co (×2)", "the_last_copy's_wavenumbers_cm-1": "189 322 404 446 538 704 932 1389 3014", "structure_Å": "C -1.16 3.62 1.23; C -0.04 4.36 1.51; H 0.40 4.63 2.48; C 3.65 7.90 1.19; C 3.58 6.59 1.56; H 3.53 6.19 2.58; C 2.37 1.58 1.13; C 1.10 1.72 1.59; H 0.65 1.59 2.58; C -1.26 7.65 1.25; C -0.13 8.36 1.54; H 0.37 8.61 2.48; C 6.10 3.52 1.20; C 4.93 4.09 1.57; H 4.51 4.16 2.58"}}, {"copies": 6, "per_nm²": 7.1, "each_further_copy_eV": {"rev-vdW-DF2": 3.48, "r²SCAN+rVV10": 4.25, "optB88-vdW": 3.53, "RPBE": 4.53, "range": "1.05 eV, 27% of their mean size (0.77 eV without RPBE)", "signs": "agree"}, "mean_of_all_copies_eV": {"rev-vdW-DF2": 2.85, "r²SCAN+rVV10": 3.38, "optB88-vdW": 2.93, "RPBE": 3.77}, "in_rev-vdW-DF2": {"copies_by_their_bonds": {"C to 2 Co; C to 3 Co": 3, "C to 3 Co (×2)": 3}, "bonds_to_the_slab_Å": {"C–Co": "1.77 to 2.16"}, "to_the_nearest_other_copy_Å": "2.78 to 2.87", "mean_bader_charge_e": -0.7, "work_function_eV": 4.14, "moment_of_the_cell_μB": {"clean": 106.89, "with_it": 94.2}, "largest_move_of_a_slab_atom_Å": 0.36, "the_last_copy_is_bonded": "C to 3 Co (×2)", "the_last_copy's_wavenumbers_cm-1": "259 291 385 482 519 727 925 1378 3069", "structure_Å": "C 3.45 -0.60 1.17; C 2.79 0.50 1.63; H 2.81 1.05 2.58; C 4.87 5.72 1.26; C 6.09 6.27 1.56; H 6.52 6.55 2.53; C 6.29 3.29 1.15; C 5.81 2.11 1.63; H 5.45 1.82 2.62; C 1.51 3.75 1.18; C 2.80 3.77 1.62; H 3.29 3.45 2.55; C 1.36 7.93 1.21; C 1.29 6.60 1.54; H 1.34 6.13 2.52; C 9.71 1.56 1.28; C 9.74 0.24 1.61; H 9.64 -0.26 2.58"}}, {"copies": 7, "per_nm²": 8.2, "each_further_copy_eV": {"rev-vdW-DF2": 3.9, "r²SCAN+rVV10": 4.66, "optB88-vdW": 3.94, "RPBE": 4.91, "range": "1.01 eV, 23% of their mean size (0.76 eV without RPBE)", "signs": "agree"}, "mean_of_all_copies_eV": {"rev-vdW-DF2": 3.0, "r²SCAN+rVV10": 3.56, "optB88-vdW": 3.07, "RPBE": 3.93}, "in_rev-vdW-DF2": {"copies_by_their_bonds": {"C to 2 Co; C to 3 Co": 4, "C to 3 Co (×2)": 3}, "bonds_to_the_slab_Å": {"C–Co": "1.76 to 2.34"}, "to_the_nearest_other_copy_Å": "2.62 to 2.83", "mean_bader_charge_e": -0.66, "work_function_eV": 3.94, "moment_of_the_cell_μB": {"clean": 106.89, "with_it": 91.57}, "largest_move_of_a_slab_atom_Å": 0.78, "the_last_copy_is_bonded": "C to 2 Co; C to 3 Co", "the_last_copy's_wavenumbers_cm-1": "298 403 437 487 576 728 960 1357 3071", "structure_Å": "C 1.43 7.77 1.10; C 1.29 6.48 1.52; H 1.32 6.09 2.54; C -1.48 7.92 1.17; C -2.17 8.99 1.70; H -2.20 9.42 2.71; C 4.83 5.68 1.35; C 6.00 6.25 1.68; H 6.51 6.56 2.59; C -2.27 4.17 1.24; C -1.05 4.30 1.82; H -0.70 4.86 2.69; C 9.80 1.45 1.36; C 9.75 0.11 1.62; H 9.62 -0.36 2.60; C 5.17 1.77 1.03; C 6.45 1.86 1.56; H 6.85 1.73 2.56; C 1.58 3.77 1.30; C 2.89 3.73 1.66; H 3.42 3.31 2.52"}}, {"copies": 8, "per_nm²": 9.4, "mean_of_all_copies_eV": {"rev-vdW-DF2": 3.28, "r²SCAN+rVV10": 3.83, "optB88-vdW": 3.32, "RPBE": 4.18}, "in_rev-vdW-DF2": {"copies_by_their_bonds": {"C to 2 Co; C to 3 Co": 3, "C to 3 Co (×2)": 2, "C to 2 Co": 1, "C to 1 Co; C to 3 Co": 1, "C to 2 Co; C to 4 Co": 1}, "bonds_to_the_slab_Å": {"C–Co": "1.73 to 2.26"}, "to_the_nearest_other_copy_Å": "2.44 to 2.60", "mean_bader_charge_e": -0.61, "work_function_eV": 3.94, "moment_of_the_cell_μB": {"clean": 106.89, "with_it": 92.58}, "largest_move_of_a_slab_atom_Å": 1.47, "the_last_copy_is_bonded": "C to 2 Co; C to 3 Co", "the_last_copy's_wavenumbers_cm-1": "304 403 462 492 563 775 962 1320 3010", "structure_Å": "C -0.44 6.12 1.55; C -1.79 6.27 1.74; H -2.39 6.04 2.63; C 1.34 3.85 1.44; C 1.34 2.52 1.66; H 1.23 1.86 2.52; C 4.86 1.35 1.05; C 3.87 2.15 1.55; H 3.72 2.42 2.60; C 5.75 3.94 1.58; C 5.89 4.14 2.79; H 6.07 4.34 3.83; C 3.60 6.26 1.20; C 3.01 5.56 2.18; H 3.41 4.97 2.99; C 1.54 7.65 1.22; C 2.11 8.76 1.83; H 1.91 9.21 2.81; C -1.29 2.17 1.22; C -1.31 3.49 1.52; H -1.28 3.91 2.53; C -3.73 7.99 1.18; C -4.92 8.17 1.84; H -5.17 7.89 2.87"}}], "denser_layers": "The search stopped once further copies bound over 3.5 eV more weakly than a lone one on PET-MAD. The last rows may lie past any real saturation.", "whether_the_methods_agree_on_further_copies": {"margin_eV": 0.05, "on_each_member's_sign": {"agree": 7, "disagree": 0}, "on_each_pair's_order": {"agree": 19, "disagree": 0, "too_close_to_tell": 2}}, "doubts": ["Some of these results are doubtful; see the notes after them."], "notes_on_the_results": {"doubts": ["The layer of 2 changes the cell's moment by -3.5 μB in rev-vdW-DF2, but by -1.2 in r²SCAN+rVV10, so their magnetic states may differ.", "The layer of 3 changes the cell's moment by -4.7 μB in rev-vdW-DF2, but by -1.7 in r²SCAN+rVV10, so their magnetic states may differ.", "The layer of 4 changes the cell's moment by -5.5 μB in rev-vdW-DF2, but by -1.8 in r²SCAN+rVV10, so their magnetic states may differ.", "The layer of 5 changes the cell's moment by -9.1 μB in rev-vdW-DF2, but by -3.9 in r²SCAN+rVV10, so their magnetic states may differ.", "The layer of 6 changes the cell's moment by -12.7 μB in rev-vdW-DF2, but by -5.8 in r²SCAN+rVV10, so their magnetic states may differ.", "The layer of 7 changes the cell's moment by -15.3 μB in rev-vdW-DF2, but by -8.3 in r²SCAN+rVV10, so their magnetic states may differ.", "The layer of 8 changes the cell's moment by -14.3 μB in rev-vdW-DF2, but by -9.6 in r²SCAN+rVV10, so their magnetic states may differ.", "With 8 in the cell, atoms of the slab move by up to 1.5 Å, which the listed structures don't show. So those energies include a lifting of atoms or a rebuilding of the face, which wasn't searched for itself. They can lie several eV a cell above the lowest, so no further copy's energy is listed between such a row and the next."]}, "run_times": ["a search for a fragment's layers with the learned potential PET-MAD (88 atoms): 2,140 s on 16 vCPUs (Intel Xeon).", "anneals by molecular dynamics, and relaxations with a learned potential, and not DFT, 8 runs (67 to 88 atoms): 75 to 134 s each on one shared H100.", "relaxations with a learned potential, and not DFT, 8 runs (67 to 88 atoms): 1 to 2 s each on one shared H100.", "rev-vdW-DF2 relaxation of a slab in our DFT code, 32 runs (64 to 88 atoms): 82 to 821 s each on 16 vCPUs (AMD EPYC, Intel Xeon).", "rev-vdW-DF2 single point on a slab in our DFT code, with a search for lower electronic states, 10 runs (64 to 88 atoms): 138 to 699 s each on 16 vCPUs (AMD EPYC, Intel Xeon).", "r²SCAN+rVV10 single point on a slab in our DFT code, with a search for lower electronic states, 9 runs (64 to 88 atoms): 241 to 953 s each on 16 vCPUs (AMD EPYC, Intel Xeon).", "optB88-vdW single point on a slab in our DFT code, with a search for lower electronic states, 9 runs (64 to 88 atoms): 152 to 354 s each on 16 vCPUs (AMD EPYC, Intel Xeon).", "RPBE single point on a slab in our DFT code, with a search for lower electronic states, 9 runs (64 to 88 atoms): 124 to 468 s each on 16 vCPUs (AMD EPYC, Intel Xeon).", "rev-vdW-DF2 force constants of an adsorbate by finite differences in our DFT code, 8 runs (67 to 88 atoms): 354 to 970 s each on 16 vCPUs (AMD EPYC, Intel Xeon)."]}